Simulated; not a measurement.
{"formula": "K3MnCl7", "space_group": "P4/mbm", "property": "band gap", "method": {"name": "HSE06, without phonons or spin–orbit coupling", "program": "dft", "known_error": "In our tests on 44 magnetic insulators of 3d metals, HSE06 missed the measured gap, mostly an edge of absorption, by 0.7 eV on average, and was usually too wide."}, "notes": ["Whether the gap is direct is judged in the zone of the magnetic cell, which is twice as large as the crystal's primitive cell and folds its bands.", "The remaining notes are on the crystal's structure and ground state.", "r²SCAN+U+rVV10 can choose the wrong magnetic order, or give one to a crystal that really has none."], "values": {"band_gap_eV": 2.08, "gap_type": "indirect, but nearly direct", "least_direct_gap_eV": 2.11, "sizes_of_the_largest_moments_within_atomic_spheres_μB": {"Mn": 3.15}}, "structure": {"cell": {"a": 9.383, "c": 6.621}, "sites": [["K", "2a", 0, 0, 0], ["K", "4h", 0.1744, 0.6744, 0.5], ["Mn", "2d", 0, 0.5, 0], ["Cl", "2b", 0, 0, 0.5], ["Cl", "4g", 0.1713, 0.6713, 0], ["Cl", "8k", 0.3804, 0.8804, 0.2473]], "relaxed_in": "r²SCAN+U+rVV10 (U = 1.7 eV on Mn)", "starting_structure": "a calculated one from the Alexandria database"}, "ground_state": {"method": "r²SCAN+U+rVV10", "program": "dft", "energy_above_hull_meV_per_atom": 57, "band_gap_eV": 1.19, "magnetic_order": "antiferromagnetic"}, "run_times": {"this_property": ["HSE06 single point with band energies (44 atoms, 4 k-points, bands at 3 k-points, spin-polarised): 69 s on 32 vCPUs (Intel Xeon)."]}}